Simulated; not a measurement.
{"formula": "Ba3CrO6", "space_group": "Cmc2_1", "property": "spontaneous polarisation and its reversal", "method": {"name": "r²SCAN, by the Berry phase along a path from a relaxed non-polar structure, at 0 K", "program": "The DFT code, with our own scripts for that structure, the path, the branch and the barrier", "known_error": "In our tests on 22 ferroelectric phases, the polarisation at 0 K was typically 28% from the one measured at finite temperature and usually too high, by half or more in all five with barriers under 5 meV per atom. At worst it was 6.6 times the measured one in SrBi₂Ta₂O₉ and 3.5 times in Sn₂P₂S₆, or 1.9 and 2.3 times other published values, which we took up only after seeing those misses. No measurement tests the barrier or the field."}, "notes": ["The polarisation is the change from the reference, a non-polar structure halfway to the reversed crystal, on the one branch that the Berry phase follows over 7 points of a path from there to the crystal, which are interpolated and not relaxed. It is the charge that this route carries, and one that moves other atoms, or turns whole molecules, can give another size or the opposite sign.", "The reference was relaxed with its symmetry held, and is given with its own axes, origin and order of sites.", "The ideal field comes from the path's steepest slope of the energy against the polarisation, with the whole crystal turning over at once. Real crystals switch at far lower fields, by moving the walls between domains, if they don't break down first.", "Of five far references that were found, DFT was given only the one that a learned potential, PET-OMat, chose after relaxing each itself. No value here is the potential's.", "References were sought only in the crystal's primitive cell. An antipolar order that needs a larger cell wasn't tried, and could lie far lower, even below the crystal."], "caution": "Some of these results are doubtful; see the notes after them.", "values": {"spontaneous_polarisation_μC_per_cm2": 7.6, "switching_barrier_upper_bound_meV_per_atom": 5.8, "polar_well_depth_upper_bound_meV_per_atom": -0.2, "ideal_switching_field_upper_bound_MV_per_cm": 22.4, "its_components_along_the_axes_μC_per_cm2": {"c": -7.6}, "quanta_between_branches_μC_per_cm2": {"c": 24.9}, "shifts_along_the_polarisation_Å": {"Ba1": 0.32, "Ba2": 0.22, "Cr": -0.09, "O1": 0.23, "O2": -0.58, "O3": -0.08, "O4": 0.26}, "reference_band_gap_eV": 0.85, "reference_energy_above_the_crystal_meV_per_atom": -0.2, "reference_structure": {"space_group": "P2_1/m", "cell": {"a": 7.717, "b": 6.417, "c": 8.125, "beta": 102.68}, "sites": [["Ba", "2e", 0.1151, 0.25, 0.2723], ["Ba", "2e", 0.6165, 0.25, 0.8915], ["Ba", "2e", 0.6242, 0.25, 0.4272], ["Cr", "2e", 0.136, 0.25, 0.7896], ["O", "2e", 0.0237, 0.25, 0.5935], ["O", "2e", 0.9977, 0.25, 0.9169], ["O", "4f", 0.263, 0.0399, 0.8251], ["O", "4f", 0.3565, 0.0054, 0.3196]]}}, "structure": {"cell": {"a": 10.083, "b": 12.743, "c": 6.285}, "sites": [["Ba", "4a", 0, 0.0964, 0], ["Ba", "8b", 0.206, 0.4017, 0.0157], ["Cr", "4a", 0, 0.3142, 0.5646], ["O", "4a", 0, 0.3038, 0.3037], ["O", "4a", 0, 0.4385, 0.6426], ["O", "8b", 0.1315, 0.2579, 0.6694], ["O", "8b", 0.1624, 0.0046, 0.2599]], "relaxed_in": "r²SCAN", "starting_structure": "a calculated one from the Alexandria database"}, "ground_state": {"method": "r²SCAN", "program": "dft", "energy_above_hull_meV_per_atom": 18, "magnetic_order": "none"}, "notes_on_the_results": {"notes": ["Those differ slightly, which adds to the error of any difference between the runs, and can by itself fail a check.", "The shifts of the crystal's sites run from the reference to the crystal, and are measured from the mean of the O atoms. The largest shift in any direction is 1.09 Å, of O.", "Barrier to reversal: at most 5.8 meV per atom, which is the rise out of the reference, since that lies lower. The crystal needs only 5.6 meV per atom, or less, to fall into it, over a hump at 36% of the way. The points between the two are interpolated and not relaxed, and another route could be easier.", "The path has a gap at every point that was calculated.", "The search went on to far references, which take a large shear, or a shift of over 1.2 Å for some atom or 0.56 Å as a root mean square. Their paths' values are printed only for comparison, since a real crystal may well not switch by so long a route.", "A far one, in space group P2_1/c, lies 355 meV per atom above the crystal. It gives no firm polarisation, since on the way to it the gap closes, or falls under 0.15 eV, in r²SCAN (whose gaps are usually too narrow). Followed across the little gap that is left, its path gives a polarisation of 7.6 μC/cm² along −c and a barrier of at most 856 meV per atom, which are too unsure to be given as values.", "The remaining notes are on the crystal's structure and ground state.", "At its size, the gap in r²SCAN is typically 20 to 40% too narrow, by our tests, and can be under half the real one."]}, "run_times": {"this_property": ["r²SCAN relaxation, 5 runs (20 atoms): from 13 s (54 k-points, 2 steps) to 42 s (54 k-points, 18 steps) on 16 vCPUs, summing to 1.9 min.", "r²SCAN single point, 3 runs (20 atoms): from 9 s (96 k-points) to 17 s (120 k-points) on 16 vCPUs, summing to 41 s.", "r²SCAN single point with band energies, 4 runs (20 atoms): from 7 s (36 k-points, bands at 40 k-points) to 25 s (36 k-points, bands at 75 k-points) on 16 vCPUs, summing to 59 s.", "r²SCAN single point with Berry-phase polarisation, 24 runs (20 atoms): from 9 s (80 k-points) to 33 s (5×5×5 k-mesh) on 16 vCPUs, summing to 7.5 min.", "r²SCAN single point with Berry-phase polarisation (20 atoms, 80 k-points): 55 s on 4 vCPUs (Intel Xeon).", "The learned potential PET-OMat, screening of polarisation-switching paths (20 atoms, 5 paths): 38 s on 4 vCPUs (AMD EPYC).", "r²SCAN single point with Berry-phase polarisation, 2 runs (20 atoms, 5×5×5 k-mesh): 47 to 53 s each on 16 vCPUs.", "Together these used 3.5 vCPU-hours."]}}